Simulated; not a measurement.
{"formula": "CaGaSn", "space_group": "P3m1", "property": "relaxed structure and formation energy", "method": {"name": "r²SCAN", "program": "dft", "known_error": "On alloys and other crystals with few anions or none in our tests, it missed measured formation enthalpies by 0.05 eV per atom and volumes by 1.5% on average. Its competing phases and elements may have used any of our builds. Put on one zero, their energies agreed within 0.13 meV per atom in nine of ten, but about one magnetic run in fifty ended in another state."}, "notes": ["A learned potential took the relaxation's first steps, and DFT finished it. No distortion of lower symmetry was looked for, except any that an order of spins or orbitals brings, so the crystal may be unstable against one.", "The values with spin–orbit coupling rest on a further run, with no atom moved. All the others leave it out.", "The hull is built from a list of measured and predicted phases of these elements, in the same method. Most of those were relaxed by a learned potential and then loosely by DFT, which in a few left the potential's cell as it was.", "The states at the Fermi level are averaged over about 0.1 eV.", "The formation energy is relative to fcc Ca, α-Ga and grey Sn.", "r²SCAN puts grey tin, the reference for Sn, about 0.1 eV per atom too far below white tin, the metal (against the real difference in Mehl et al., arXiv:2010.07168). So a metal's formation energy can be about 0.1 eV too high for each Sn atom, as our fit to measured intermetallics also finds, with a wide scatter. That changes its energy above the hull only where elemental Sn is a competing phase."], "structure": {"cell": {"a": 4.433, "c": 4.596}, "sites": [["Ca", "1a", 0, 0, 0], ["Ga", "1b", "1/3", "2/3", 0.3873], ["Sn", "1c", "2/3", "1/3", 0.5527]], "relaxed_in": "r²SCAN", "before_relaxation": {"source": "a calculated one from the Alexandria database", "space_group": "P3m1", "cell": {"a": 4.477, "c": 4.583}, "sites": [["Ca", "1a", 0, 0, 0], ["Ga", "1b", "1/3", "2/3", 0.3776], ["Sn", "1c", "2/3", "1/3", 0.5593]]}}, "values": {"formation_energy_eV_per_atom": -0.53, "energy_above_hull_meV_per_atom": 66, "cohesive_energy_eV_per_atom": 3.26, "band_gap_eV": 0.0, "states_at_fermi_level_per_eV_per_atom": 0.34, "unenhanced_sommerfeld_coefficient_mJ_per_K2_per_mol_of_atoms": 0.79, "density_g_per_cm3": 4.85, "volume_Å3_per_atom": 26.07, "magnetic_order": "none", "formation_energy_with_spin_orbit_eV_per_atom": -0.531, "band_gap_with_spin_orbit_eV": 0.0, "states_at_fermi_level_with_spin_orbit_per_eV_per_atom": 0.34, "dimensions_of_bonding": 3, "is_polar": true, "nearest_neighbours_Å": {"Ga–Sn": 2.67, "Ca–Ga": 3.12}, "neighbours": {"Ca": "3 Ga at 3.12 Å and 6 Sn (3 at 3.28 and 3 at 3.61 Å)", "Ga": "3 Sn at 2.67 Å and 3 Ca at 3.12 Å", "Sn": "3 Ga at 2.67 Å and 6 Ca (3 at 3.28 and 3 at 3.61 Å)"}, "lowest_mixture_of_other_formulas": [{"formula": "CaGa2", "space_group": "P6_3/mmc", "share_of_atoms": 0.5, "formation_energy_eV_per_atom": -0.601, "structure_is_from": "the Materials Project"}, {"formula": "CaSn2", "space_group": "R-3m", "share_of_atoms": 0.5, "formation_energy_eV_per_atom": -0.548, "structure_is_by_analogy": true}], "energy_above_that_mixture_meV_per_atom": 45}, "notes_on_the_results": {"notes": ["The crystal lies 66 meV per atom above another structure of this formula, one from the Materials Project in space group P6_3/mmc. That structure has a formation energy of −0.595 eV per atom and 25.6 Å³ per atom, and is listed with 12 atoms in its primitive cell. On its own mesh of k-points, that structure's gap is zero in r²SCAN. The Materials Project or the COD lists a sample in that space group.", "No moments survive from a start with parallel spins."]}, "run_times": {"relaxation_and_ground_state": ["The learned potential PET-MAD, first guess at the structure, which DFT may not use (3 atoms): 20 s on 4 vCPUs (Intel Xeon).", "r²SCAN single point, 3 runs (3 atoms): from 5 s (486 k-points, light settings) to 8 s (486 k-points, spin-polarised, light settings) on 4 vCPUs, summing to 20 s.", "r²SCAN relaxation (3 atoms, 486 k-points, 6 steps): 12 s on 4 vCPUs (Intel Xeon).", "r²SCAN relaxation (3 atoms, 15×15×15 k-mesh, 5 steps): 11 s on 16 vCPUs (AMD EPYC).", "r²SCAN single point with band energies (3 atoms, 675 k-points, bands at 346 k-points): 19 s on 4 vCPUs (Intel Xeon).", "r²SCAN single point with density of states (3 atoms, 13×13×13 k-mesh): 19 s on 4 vCPUs (Intel Xeon).", "r²SCAN+SOC single point with density of states (3 atoms, 13×13×13 k-mesh): 24 s on 16 vCPUs (Intel Xeon).", "Together these used 15 vCPU-minutes."]}}